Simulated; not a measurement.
{"formula": "EuAl3(BO3)4", "space_group": "C2", "property": "band gap and magnetic moments under pressure", "method": {"name": "r²SCAN, from cells of slightly less and more volume with the shape and atoms relaxed, at 0 K", "program": "dft", "known_error": "In our tests of r²SCAN on nine mostly stiff crystals without moments, the gap's dE/d ln V was on average 1.0 eV from the measured one and its dE/dP 7 meV per GPa, though a soft crystal's error per GPa can be many times that, and those tests say nothing of a magnet's slopes."}, "notes": ["The remaining notes are on the crystal's structure and ground state.", "r²SCAN puts Eu's filled 4f levels too high, which narrows the gap of a compound of divalent Eu or closes it, and its volume can be 5% too small. It also binds trivalent Eu too weakly, by about 0.6 eV for each Eu atom beyond its usual error, in our test against measurement.", "Beside the open 4f shell of trivalent Ce, Eu or Yb, the gap in r²SCAN usually opens at the 4f levels, and was 4 to 8 times too narrow in our tests on five oxides.", "r²SCAN can choose the wrong magnetic order, or give one to a crystal that really has none."], "caution": "The crystal's structure or ground state is in some doubt; see the notes after the results.", "values": {"gap_slope_with_pressure_meV_per_GPa": 18.0, "gap_slope_with_log_volume_eV": -3.38, "least_direct_gap_slope_with_log_volume_eV": -3.65, "log_moment_slope_with_log_volume": 0.2, "hydrostatic_bulk_modulus_GPa": 188}, "structure": {"cell": {"a": 7.308, "b": 9.226, "c": 5.925, "beta": 114.28}, "sites": [["Eu", "2a", 0, 0, 0], ["Al", "2a", 0, 0.5759, 0], ["Al", "4c", 0.2191, 0.2378, 0.5493], ["B", "2b", 0, 0.519, 0.5], ["B", "2b", 0, 0.9587, 0.5], ["B", "4c", 0.2175, 0.2945, 0.0569], ["O", "2b", 0, 0.1084, 0.5], ["O", "2b", 0, 0.3689, 0.5], ["O", "4c", 0.074, 0.5931, 0.3518], ["O", "4c", 0.1031, 0.8898, 0.3863], ["O", "4c", 0.1703, 0.2135, 0.2174], ["O", "4c", 0.1985, 0.442, 0.0362], ["O", "4c", 0.2, 0.728, 0.0897]], "relaxed_in": "r²SCAN", "starting_structure": "a calculated one from the Materials Project"}, "ground_state": {"method": "r²SCAN", "program": "dft", "energy_above_hull_meV_per_atom": 0, "band_gap_eV": 0.38, "magnetic_order": "ferromagnetic", "kind_of_order_is_decided_in_this_method": false}, "notes_on_the_results": {"notes": ["With 1% less and more volume (steps of 0.01 in ln V), and the shape and atoms relaxed, in the same magnetic order, the pressure changes by +1.92 and −1.84 GPa, which is a bulk modulus of 188 GPa. Each 1% of volume changes a by 0.34%, b by 0.23% and c by 0.29%, and the angles too.", "The r²SCAN gap changes by +34 meV when squeezed and by −33 meV when stretched, so dE/d ln V is −3.38 eV and dE/dP is 18.0 meV per GPa.", "The least direct gap changes by +37 meV when squeezed and by −36 meV when stretched, so its dE/d ln V is −3.65 eV and its dE/dP is 19.4 meV per GPa.", "The integral of the spin density's size, which is 0.32 μB per atom, changes by −0.19% when squeezed and by +0.21% when stretched, so d ln m/d ln V is 0.20. The net moment doesn't change.", "The remaining notes are on the crystal's structure and ground state.", "The crystal's relaxation began in space group R32 with 20 atoms in the primitive cell, and didn't keep that symmetry.", "Its Eu has a moment of about 6 μB, which marks it as trivalent, or nearly so. The real trivalent ion has no moment in its ground state, since its orbital moment, which is left out here, cancels its spin. r²SCAN also puts its one empty majority-spin 4f level at or just above the Fermi level, which closes any real gap or makes it far too narrow.", "The magnetic order is undecided, since the lowest states are too close to rank with confidence."]}, "run_times": {"this_property": ["r²SCAN relaxation in a fixed cell, 9 runs (20 atoms, 245 k-points, spin-polarised): from 29 s (1 step) to 75 s (5 steps) on 16 vCPUs (AMD EPYC), summing to 8.8 min.", "r²SCAN single point with band energies, 3 runs (20 atoms, 245 k-points, bands at 57 k-points, spin-polarised): 28 to 32 s each on 16 vCPUs (AMD EPYC), summing to 91 s.", "Together these used 2.8 vCPU-hours."]}}